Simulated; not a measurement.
{"material": "amorphous Sb₂₀Ge₆Te₆₃Se₁₁", "family": "selector and phase-change alloys", "design": {"base": "Te", "second": "Sb", "second_percent": 20, "third": "Ge", "third_percent": 6, "fourth": "Se", "fourth_percent": 11}, "nominal_atomic_percent": {"Ge": 6.0, "Sb": 20.0, "Se": 11.0, "Te": 63.0}, "method": "A learned potential (a NEP) cooled 6 melts of about 100 atoms (starting temperature 1200 K) at 0.7 K/ps, under 0.3 GPa, and another, PET-MAD, annealed them. r²SCAN+rVV10 then relaxed each glass's atoms and volume at 0 K. The melts were cooled under a load, which was chosen to bring six trial glasses near their measured densities. So fast a quench leaves more disorder than a real glass has, and the composition may really crystallise or unmix. The cells were relaxed in r²SCAN+rVV10 at one k-point, without spin, first by VASP and then more tightly by our DFT code, which moved a cell's atoms by up to 0.98 Å. The density, the neighbours, the spectrum and HSE06's levels are our DFT code's, of the cells as it left them. The moduli, the formation energy and any dielectric constant are VASP's, of the cells as VASP had left them. A cell counts as relaxed if no force is over 0.15 eV/Å. A learned potential proposes how the ions follow a strain or a field, and directions in which it slides are pinned. That can leave one cell's modulus a fifth too high. The moduli are Voigt's averages, an upper bound. Neighbours are counted within 0.4 Å of the sum of their covalent radii but not across four-membered rings, and their means are over the atoms. The mean bond length averages each kind of bond's median. The formation energy is from the elements' crystals and molecules, whose runs had their own cutoff and k-meshes, with no correction. The electrons' responses are plain r²SCAN's. The spectrum is our DFT code's, of independent electrons on a 2×2×2 mesh, with the empty bands raised by HSE06's shift. Tauc's line is fitted where α is 100,000 to 400,000 per cm. The index is at 1550 nm, from that spectrum alone. The index leaves out the defects' absorption, below the Tauc gap or under 0.25 eV in r²SCAN. From that cut up to the foot of the range of Tauc's fit, or to 0.2 eV above the cut if that is higher, ε₂ is capped by a curve of Tauc's form, (1 − cut/E)², which is scaled to meet the spectrum there, so that ε₂ falls to zero with no step. That shape is a choice. The index's standard error holds the cut and the cap still. A nearly gapless cell's index can be a fifth from the others'. The gap between a cell's HSE06 levels is left out where its gap at Γ in r²SCAN+rVV10 is under 0.25 eV, as such a cell may have a lower state with spin. In plain r²SCAN the mean gap of the cells whose HSE06 gaps are given is 0.42 eV at Γ, but 0.21 eV on the spectrum's mesh, so a gap at Γ can overstate a cell's band gap.", "check_against_measurements": {"summary": "Against measurements on chalcogenide films and glasses, this method's mean error, and its root-mean-square error in a change, were: density 3% low and 4% (32 cases, and 1 with no value); Young's modulus 14% low and 20% (32 cases); index 7% high and 11% (18 cases); dielectric constant κ 4% high and 24% (8 cases, and 2 with no value); Tauc gap 22% low and 29% (27 cases). Over amorphous materials of all sorts, they were 1% high and 2% for 50 bond lengths, and 1% high and 13% for 53 coordination numbers. Between like materials the Tauc gap did no better than predicting no change. There were too few cases to judge dielectric constant κ. No formation energy or thermal conductivity was compared. The check didn't have the cap on the spectrum, or our DFT code's relaxation, spectra and levels, so the errors with those are untested.", "properties": {"density": {"bar": "met", "least_change_taken_as_resolved": "10%"}, "Young's modulus": {"bar": "missed, with an error in a change of 20%, against a bar of 13% and 44% for predicting no change", "least_change_taken_as_resolved": "22%"}, "refractive index": {"bar": "missed, with an error in a change of 11%, against a bar of 3.5% and 22% for predicting no change", "least_change_taken_as_resolved": "13%"}, "mean bond length": {"bar": "missed, with an error in a change of 2.7% among films, against a bar of 2% and 22% for predicting no change", "least_change_taken_as_resolved": "4%"}, "mean coordination number": {"bar": "missed, with an error in a change of 13% (15% among films), against a bar of 10% and 69% for predicting no change", "least_change_taken_as_resolved": "17%"}}, "failed": {"Tauc gap, between like materials": "an error in a change of 29%, against a bar of 9% and 24% for predicting no change"}}, "caution": "Some of these results are doubtful; see the notes after them.", "density_g_per_cm3": {"mean": 5.676, "standard_error": 0.035, "cells": 5}, "youngs_modulus_gpa": null, "refractive_index": {"mean": 4.669, "standard_error": 0.136, "cells": 5}, "tauc_gap_ev": {"mean": 0.676, "standard_error": 0.056, "cells": 5}, "mean_coordination": {"mean": 2.556, "standard_error": 0.041, "cells": 5}, "mean_bond_length_angstrom": {"mean": 2.795, "standard_error": 0.009, "cells": 5}, "formation_energy_ev_per_atom": {"mean": 0.013, "standard_error": 0.003, "cells": 5}, "reuss_lower_bound_on_youngs_modulus_gpa": null, "neighbours": {"Ge": {"Sb": {"number": 0.033, "median_distance_angstrom": 2.735}, "Se": {"number": 1.3, "median_distance_angstrom": 2.393}, "Te": {"number": 2.567, "median_distance_angstrom": 2.634}}, "Sb": {"Sb": {"number": 0.02, "median_distance_angstrom": 2.943}, "Se": {"number": 0.71, "median_distance_angstrom": 2.646}, "Te": {"number": 2.65, "median_distance_angstrom": 2.915}}, "Se": {"Ge": {"number": 0.709, "median_distance_angstrom": 2.393}, "Sb": {"number": 1.291, "median_distance_angstrom": 2.646}, "Te": {"number": 0.127, "median_distance_angstrom": 2.58}}, "Te": {"Ge": {"number": 0.244, "median_distance_angstrom": 2.634}, "Sb": {"number": 0.841, "median_distance_angstrom": 2.915}, "Se": {"number": 0.022, "median_distance_angstrom": 2.58}, "Te": {"number": 1.13, "median_distance_angstrom": 2.842}}}, "spectrum": {"note": "Near and below the gap it includes the defect states that so fast a quench leaves. There one cell's transition can dominate, and so coarse a mesh can exaggerate it.", "photon_energy_ev": [0.2, 0.7, 1.2, 1.7, 2.2, 2.7, 3.2, 3.7], "epsilon_2": [0.0, 11.103, 8.723, 16.567, 20.387, 19.679, 16.193, 12.791]}, "each_cells_hse06_gap_between_levels_at_gamma_ev": [0.411, 0.995, 0.407, null, null], "hse06_shift_of_the_spectrum_ev": 0.262, "each_cells_refractive_index": [4.404, 4.386, 4.581, 5.077, 4.861], "notes_on_the_results": {"why_null": "Values of youngs_modulus_gpa and reuss_lower_bound_on_youngs_modulus_gpa that aren't known to be sound are left out.", "remarks": ["1 of the 6 melts ended with crystallites or stacked layers, and is left out.", "Cell 1 gave no response to a field. As VASP had left it, its gap in r²SCAN is under 0.25 eV, which is too narrow for a finite field.", "Cell 3 gave no response to a field. As VASP had left it, its gap in r²SCAN is under 0.25 eV, which is too narrow for a finite field.", "Cell 4 gave no response to a field. As VASP had left it, its gap in r²SCAN is under 0.25 eV, which is too narrow for a finite field.", "HSE06's highest filled and lowest empty levels at Γ may be a defect's.", "HSE06's shift is how much further apart it puts the six levels on each side of the gap, on average, than r²SCAN does.", "Tauc's line is fitted to the cells' mean r²SCAN spectrum of independent electrons, raised by HSE06's shift, where α is 100,000 to 400,000 cm⁻¹.", "The cells that have a spectrum have a mean density of 5.676 g/cm³.", "These cells' mean spectrum absorbs at the index's wavelength (α is about 70,000 cm⁻¹, before any cap), so that figure is the real part.", "The index depends on the place and the shape of its cut. With a linear ramp from 0.2 eV below the cut to 0.2 eV above it, in place of the cap, it would be 4.604."]}, "run_times": ["melt and quench on a learned NEP in LAMMPS, and an anneal on PET-MAD-S 1.6, 6 runs (100 atoms): 886 to 927 s each on 4 vCPUs (AMD EPYC).", "r²SCAN+rVV10 relaxation in our DFT code, 5 runs (100 atoms): 164 to 294 s each on 8 vCPUs (AMD EPYC).", "r²SCAN optical spectrum and HSE06 levels in our DFT code, 5 runs (100 atoms): 133 to 180 s each on 16 vCPUs (AMD EPYC)."]}